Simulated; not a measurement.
{"formula": "YAgCl4", "space_group": "P2/m", "property": "band gap", "method": {"name": "HSE06, without phonons or spin–orbit coupling, but for the values that name the coupling", "program": "dft"}, "notes": ["Coordinates of k are in the reciprocal axes of the conventional cell."], "caution": "The crystal's structure or ground state is in some doubt; see the notes after the results.", "structure": {"cell": {"a": 5.88, "b": 3.981, "c": 6.778, "beta": 94.29}, "sites": [["Ag", "1a", 0, 0, 0], ["Y", "1f", 0, 0.5, 0.5], ["Cl", "2m", 0.2591, 0, 0.6547], ["Cl", "2n", 0.2377, 0.5, 0.1898]], "relaxed_in": "r²SCAN+rVV10", "starting_structure": "a calculated one from the Alexandria database"}, "values": {"band_gap_eV": 4.04, "gap_type": "direct", "valence_top_at": "zone-boundary point k = (0, 0, 0.5)", "conduction_bottom_at": "zone-boundary point k = (0, 0, 0.5)", "least_direct_gap_eV": 4.04, "band_gap_with_spin_orbit_eV": 4.02}, "ground_state": {"method": "r²SCAN+rVV10", "program": "dft", "energy_above_hull_meV_per_atom": 49, "band_gap_eV": 2.97, "magnetic_order": "none"}, "notes_on_the_results": {"notes": ["The conduction bands are as low at Γ, to within 0.01 eV.", "The gap with spin–orbit coupling is HSE06's, less the 0.02 eV that the coupling takes from the gap in r²SCAN on this structure.", "The remaining notes are on the crystal's structure and ground state.", "Started from a learned potential's guess instead, DFT relaxes the crystal into another form, with space group P2/m and 26.25 Å³ per atom, which is 3 meV per atom lower."], "on_the_method": {"known_error": "In our tests on ten ionic halides to which it gave 4 to 6 eV, HSE06 was 1.1 to 2.6 eV narrower than the measured band gap."}}, "run_times": {"this_property": ["HSE06 single point with band energies (6 atoms, 64 k-points, bands at 1 k-point): 9 s on 16 vCPUs (Intel Xeon).", "r²SCAN single point, 2 runs (6 atoms): 9 s (60 k-points) and 16 s (240 k-points) on 4 vCPUs (Intel Xeon).", "r²SCAN single point with band energies, 3 runs (6 atoms, 60 k-points): from 9 s (bands at 31 k-points) to 15 s (bands at 135 k-points) on 4 vCPUs (Intel Xeon), summing to 35 s.", "r²SCAN+SOC single point with band energies (6 atoms, 60 k-points, with a search for the band edges over many further k-points): 6 s on 16 vCPUs (Intel Xeon).", "Together these used 8.0 vCPU-minutes.", "Of these, the runs added for a study of the band edges with spin–orbit coupling (methods run: r²SCAN, r²SCAN+SOC) used 5.6 vCPU-minutes.", "A calculation may also rest on runs that weren't added for it."]}}